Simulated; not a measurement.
{"formula": "Th2CmO6", "space_group": "P-3m1", "property": "relaxed structure and formation energy", "method": {"name": "r²SCAN", "program": "dft", "known_error": "On compounds of Pa to Cm in our tests, with or without rVV10, it missed over 50 measured formation enthalpies by 0.07 to 0.08 eV per atom and 147 volumes by 2.2% on average."}, "notes": ["DFT took every step of the relaxation. No distortion of lower symmetry was looked for, except any that an order of spins or orbitals brings, so the crystal may be unstable against one.", "The values with spin–orbit coupling rest on a further run, with no atom moved and the spins started along c. All the others leave it out. With Pa to Cm we haven't tested the coupling's effect on the formation energy against measurement, and it can differ much between functionals and between programs.", "The hull is built from a list of measured and predicted phases of these elements, in the same method. Most of those were relaxed by a learned potential and then loosely by DFT, which in a few left the potential's cell as it was.", "In our tests the cohesive energies of Th to Cm missed by up to 1 eV per atom.", "The density takes Cm's mass number as 247.", "The states at the Fermi level are averaged over about 0.1 eV.", "A label such as O1 counts that element's sites, in the structure's order.", "The formation energy is relative to fcc Th, antiferromagnetic distorted double hcp Cm and O₂ molecules.", "Nearly all the compounds of Cm from which the hull is built are copies of like elements' compounds, so a missing competing phase is likelier than usual.", "A partly filled 5f shell has several states in r²SCAN, and a calculation can end in one that is up to 0.1 eV per atom above the lowest, with another gap and another ranking of the magnetic orders.", "The moments on curium are the spins alone, without the orbital moment, which opposes the spin and is usually as large or larger. The real moments on curium, and their order, may be quite different, or they may vanish.", "r²SCAN can choose the wrong magnetic order in a metal."], "caution": "Some of these results are doubtful; see the notes after them.", "values": {"formation_energy_eV_per_atom": -3.789, "energy_above_hull_meV_per_atom": 16, "cohesive_energy_eV_per_atom": 7.42, "band_gap_eV": 0.0, "states_at_fermi_level_per_eV_per_atom": 0.19, "unenhanced_sommerfeld_coefficient_mJ_per_K2_per_mol_of_atoms": 0.46, "density_g_per_cm3": 10.48, "volume_Å3_per_atom": 14.2, "magnetic_order": "ferromagnetic", "kind_of_order_is_decided_in_this_method": false, "net_moment_μB_per_formula_unit": 6.0, "formation_energy_with_spin_orbit_eV_per_atom": -3.805, "band_gap_with_spin_orbit_eV": 0.0, "states_at_fermi_level_with_spin_orbit_per_eV_per_atom": 0.19, "dimensions_of_bonding": 3, "is_polar": false, "nearest_neighbours_Å": {"Cm–O": 2.35, "Th–O": 2.41}, "neighbours": {"Th": "8 O (6 at 2.41, 1 at 2.43 and 1 at 2.45 Å) [ThO₈ cube]", "Cm": "8 O (2 at 2.35 and 6 at 2.38 Å) [CmO₈ cube]", "O1": "1 Cm at 2.35 Å and 3 Th at 2.41 Å", "O2": "3 Cm at 2.38 Å and 1 Th at 2.43 Å", "O3": "4 Th (3 at 2.41 and 1 at 2.45 Å)"}, "shortest_distances_of_other_pairs_Å": {"Th–Cm": 3.89, "Th–Th": 3.92, "Cm–Cm": 3.92}, "lowest_mixture_of_other_formulas": [{"formula": "ThO2", "space_group": "Fm-3m", "share_of_atoms": 0.667, "formation_energy_eV_per_atom": -4.194, "structure_is_from": "the Materials Project"}, {"formula": "CmO2", "space_group": "Fm-3m", "share_of_atoms": 0.333, "formation_energy_eV_per_atom": -3.026}], "energy_above_that_mixture_meV_per_atom": 16}, "structure": {"cell": {"a": 3.922, "c": 9.597}, "sites": [["Th", "2d", "1/3", "2/3", 0.3296], ["Cm", "1a", 0, 0, 0], ["O", "2c", 0, 0, 0.2448], ["O", "2d", "1/3", "2/3", 0.0769], ["O", "2d", "1/3", "2/3", 0.5847]], "relaxed_in": "r²SCAN", "before_relaxation": {"source": "a guess, made by putting other elements into another crystal's structure, with its cell estimated from like compounds, by learned potentials and a fit to DFT's volumes", "space_group": "P-3m1", "cell": {"a": 3.921, "c": 9.591}, "sites": [["Th", "2d", "1/3", "2/3", 0.3287], ["Cm", "1a", 0, 0, 0], ["O", "2c", 0, 0, 0.2429], ["O", "2d", "1/3", "2/3", 0.0775], ["O", "2d", "1/3", "2/3", 0.5861]]}}, "notes_on_the_results": {"notes": ["Through its 8 O, Th shares edges with 9 Th and 3 Cm. Through its 8 O, Cm shares edges with 6 Th and 6 Cm.", "Another structure of this formula, one built by analogy in space group Immm, lies 1 meV per atom above the crystal, which counts as a tie, and has nearly the same volume.", "The relaxed crystal is itself among the listed phases, one built by analogy with a form of CeTh₂O₆.", "Thorium and curium have no stable isotopes, so this crystal is radioactive.", "The magnetic order is undecided, since the lowest states are too close to rank with confidence.", "It has no gap, as the valence and conduction bands overlap, by at least 0.30 eV. r²SCAN puts the filled 5f levels of curium too high and the empty ones too low, which can close a gap, and then makes its magnetic order unreliable. Such salts are usually insulators, so the real crystal may well have a gap.", "With spin–orbit coupling it has no gap, as the valence and conduction bands, of both spins together, overlap by at least 0.04 eV. Without it there is none, as they overlap by at least 0.30 eV. The two overlaps come from different k-points, so a change in them needn't all be the coupling's."]}, "run_times": {"relaxation_and_ground_state": ["r²SCAN single point, 3 runs (9 atoms, spin-polarised): from 19 s (72 k-points) to 52 s (288 k-points, light settings) on 4 vCPUs (Intel Xeon), summing to 99 s.", "r²SCAN single point, 10 runs (spin-polarised): from 12 s (18 atoms, 144 k-points, light settings) to 5.8 min (36 atoms, 288 k-points) on 16 vCPUs (Intel Xeon), summing to 16 min.", "r²SCAN relaxation, 3 runs (spin-polarised): from 66 s (9 atoms, 400 k-points, 6 steps) to 11 min (36 atoms, 84 k-points, 7 steps) on 16 vCPUs (Intel Xeon), summing to 16 min.", "r²SCAN single point with band energies, 5 runs (9 atoms, 1,152 k-points, spin-polarised): from 21 s (bands at 29 k-points) to 50 s (bands at 640 k-points) on 16 vCPUs (Intel Xeon), summing to 2.7 min.", "r²SCAN single point with density of states (9 atoms, 144 k-points, 1,152-point k-mesh for the density of states, spin-polarised): 12 s on 16 vCPUs (Intel Xeon).", "r²SCAN+SOC single point with density of states (9 atoms, 144 k-points, 1,152-point k-mesh for the density of states): 59 s on 16 vCPUs (Intel Xeon).", "r²SCAN+SOC single point with band energies (9 atoms, 144 k-points, bands at 18 k-points): 35 s on 16 vCPUs (Intel Xeon).", "Together these used 9.8 vCPU-hours."]}}